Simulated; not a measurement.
{"formula": "CaTe2O5", "space_group": "P2_1/c", "property": "the electronic and static permittivities, Born charges and optical vibrations at Γ", "method": {"name": "the dielectric response, starting from the crystal as relaxed in HSE06+D3", "program": "our DFT code", "run_in": "HSE06+D3", "by_quantity": ["birefringence: HSE06+D3, of the electrons alone, at long wavelengths; in size", "refractive index: HSE06+D3, of the electrons alone, at long wavelengths"], "in_general": "Perturbation theory gives the electronic permittivity and, except in most magnets, the Born charges. Where it can't take the ground state's functional, another stands in. Harmonic vibrations give the ions' part. Against measurements, r²SCAN's electronic permittivity was typically 5% off (HSE06's 2%), at worst 31% high or 66% low, and the top frequency 3%. Across 120 crystals, r²SCAN's static permittivity was typically 4% off below 20, and 21% above. Our DFT code gives the electrons' response and force constants. A repeat uses VASP. Our own scripts take slopes where runs give only forces or Berry phases, impose symmetry and sum rules, find the modes, and apply Gonze and Lee's formulas.", "caveats": ["Our DFT code calculated the response to a field and the vibrations at Γ by perturbation theory in HSE06+D3, for the relaxed crystal. The force constants come from a coarser k-mesh than usual, and are corrected by the change that r²SCAN shows between the two. The field's k-mesh was a little too coarse. So the response is corrected by two thirds of the change that r²SCAN shows from that mesh to a converged one, since HSE06's electronic permittivity changed by about that share in our tests.", "Those differ slightly, which adds to the error of any difference between the runs, and can by itself fail a check."]}, "structure": {"cell": {"a": 9.313, "b": 5.606, "c": 10.944, "beta": 115.24}, "sites": [["Ca", "4e", 0.0198, 0.2019, 0.1393], ["Te", "4e", 0.2677, 0.6798, 0.2264], ["Te", "4e", 0.3511, 0.1498, 0.4921], ["O", "4e", 0.1188, 0.6459, 0.5889], ["O", "4e", 0.1484, 0.504, 0.2936], ["O", "4e", 0.2032, 0.5224, 0.8478], ["O", "4e", 0.2304, 0.0945, 0.6029], ["O", "4e", 0.4806, 0.6073, 0.093]], "relaxed_in": "HSE06+D3", "starting_structure": "a measured one from the Crystallography Open Database"}, "values": {"electronic_permittivity": 3.5, "static_permittivity": 12.2, "refractive_index": 1.872, "birefringence": 0.149, "lowest_optical_vibration_at_Γ_in_cm⁻¹": 59, "highest_vibration_at_Γ_without_the_longitudinal_shift_in_cm⁻¹": 828, "highest_vibration_at_Γ_with_the_longitudinal_shift_in_cm⁻¹": 830}, "notes_on_the_results": {"notes": ["Our DFT code calculated the response to a field and the vibrations at Γ by perturbation theory in HSE06+D3, for the relaxed crystal. The force constants come from a coarser k-mesh than usual, and are corrected by the change that r²SCAN shows between the two. The field's k-mesh was a little too coarse. So the response is corrected by two thirds of the change that r²SCAN shows from that mesh to a converged one, since HSE06's electronic permittivity changed by about that share in our tests. Uncorrected, its mean is 3.49.", "Electronic permittivity ε∞, with the ions held: 3.28 along b, and from 3.39 to 3.84 in the plane of a and c, with a mean of 3.50. Well below the gap and above the vibrations, the mean gives a refractive index of 1.872, and the birefringence is 0.149.", "Born charges in e, as means over directions, with their range over an element's sites: Ca +2.64, Te +3.60 to +3.66, O −2.26 to −1.82.", "Static permittivity, with the ions free and the cell held: 9.82 along b, and from 8.33 to 18.4 in the plane of a and c, with a mean of 12.2. Of the 8.67 that the ions add to the mean, 1.57 comes from the vibration at 67 cm⁻¹ (kinetic energy 72% Te, 18% O and 10% Ca) and 0.75 from that at 268 cm⁻¹ (61% Ca, 21% O and 18% Te). The lowest vibration that adds 0.1 or more is at 62 cm⁻¹ (87% Te and 12% O), and adds 0.21. The polar vibrations' mean frequency, weighted by what each adds and taken over inverse squares, is 117 cm⁻¹.", "Optical vibrations at Γ, without the longitudinal shift, run from 59 to 828 cm⁻¹, and number 93. The lowest one's kinetic energy is 78% Te and 13% O, and the highest one's 92% O. With the field that a long polar wave brings, the highest frequency in any direction is 830 cm⁻¹."]}, "run_times": {"this_calculation": ["Our DFT code, HSE06+D3 DFPT Γ-point phonons with their ground state (32 atoms, 9 k-points): 16 min on 32 vCPUs (Intel Xeon).", "Our DFT code, r²SCAN DFPT Γ-point phonons with their ground state, 2 runs (32 atoms): 95 s (9 k-points) and 2.7 min (24 k-points) on 16 vCPUs (Intel Xeon).", "Our DFT code, HSE06 single point (32 atoms, 9 k-points): 22 s on 16 vCPUs (AMD EPYC).", "Our DFT code, HSE06 DFPT permittivity and Born charges with their ground state (32 atoms, 9 k-points): 19 min on 32 vCPUs (Intel Xeon).", "Our DFT code, r²SCAN DFPT permittivity and Born charges with their ground state (32 atoms, 9 k-points): 2.0 min on 16 vCPUs (Intel Xeon).", "Our DFT code, r²SCAN DFPT permittivity and Born charges with their ground state (32 atoms, 24 k-points, further k-points of its own for the field's response): 24 s on 16 vCPUs (AMD EPYC).", "Together these used 20 vCPU-hours."]}}